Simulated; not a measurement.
{"formula": "TeBr4", "space_group": "C2/c", "property": "band gap", "method": {"name": "HSE06, without phonons or spin–orbit coupling, but for the values that name the coupling", "program": "dft", "known_error": "In our tests on 150 semiconductors to which it gave 1 to 4 eV, HSE06 missed the measured gap by 0.3 eV on average, and was up to about 1 eV too narrow in ionic ones."}, "notes": ["HSE06's band edges were sought on its k-mesh, at points where the ground state's bands lie at or near their edges, and where its own levels pointed to a narrower gap. So a place that symmetry doesn't fix is usually taken from those bands, and is only rough.", "The change that spin–orbit coupling makes to the gap is from HSE06 made self-consistent with it.", "In our tests on 16 gaps under 4 eV, HSE06 with the coupling was 0.2 eV narrower than measured on average, and it can be 1 eV narrower in an ionic crystal.", "Coordinates of k are in the reciprocal axes of the conventional cell."], "values": {"band_gap_eV": 2.91, "gap_type": "indirect", "valence_top_at": "near k = (0, 0.5, 0)", "conduction_bottom_at": "Γ", "least_direct_gap_eV": 2.99, "least_direct_gap_at": "near k = (0, 0.42, 0)", "band_gap_with_spin_orbit_eV": 2.63, "least_direct_gap_with_spin_orbit_eV": 2.79}, "structure": {"cell": {"a": 12.484, "b": 7.832, "c": 6.833, "beta": 90.17}, "sites": [["Te", "4e", 0, 0.1582, 0.25], ["Br", "8f", 0.1242, 0.3733, 0.096], ["Br", "8f", 0.1295, 0.1308, 0.5726]], "relaxed_in": "r²SCAN+rVV10", "starting_structure": "a calculated one from the Open Quantum Materials Database"}, "ground_state": {"method": "r²SCAN+rVV10", "program": "dft", "energy_above_hull_meV_per_atom": 0, "band_gap_eV": 2.43, "band_gap_with_spin_orbit_eV": 2.17, "magnetic_order": "none"}, "run_times": {"this_property": ["HSE06 single point with band energies, 2 runs (10 atoms): 12 s (18 k-points, bands at 2 k-points) and 19 s (36 k-points, bands at 5 k-points) on 16 vCPUs (AMD EPYC).", "HSE06+SOC single point with band energies (10 atoms, 18 k-points, bands at 2 k-points): 63 s on 16 vCPUs (AMD EPYC).", "Together these used 25 vCPU-minutes."]}}